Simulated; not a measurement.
{"film": "amorphous InGaZnO₄ (cooled at 3 K/ps)", "defect": "an oxygen vacancy", "method": "Plane-wave PAW DFT in VASP 6.6.1, with the potentials In_d, Ga_d_GW, Zn, O and H, at 450 eV, in a periodic amorphous cell of about 72 metal atoms, made self-consistent at the one k-point (¼, ¼, ¼). Each run begins with a rough one in PBEsol, which in a charged cell gives a BRMIX warning, as it starts from neutral atoms. Every run is a single point at a structure that r²SCAN relaxed in our DFT code, in a cell that a learned potential had quenched. A defect's structure is a minimum from a search about one site. It needn't be the lowest there, nor its charge the stable one. The cell has one defect for about 100 O, and a uniform background cancels any charge. Its O are matched to the perfect film's by the least movement, which also names any vacant site, and a distance from the defect is from the nearest of that site and its H. r²SCAN and LAK are meta-GGAs, and HSE06 is a screened hybrid. A shift is a core electron's binding energy, as XPS sees it, less its element's mean in the perfect cell. An initial-state shift has no hole, and is that of the depth of r²SCAN's 1s level, for the metals too. A shift with the hole comes from the cost in total energy of taking an electron from one atom's O 1s, In 3d, Ga 2p or Zn 2p shell and out of the cell, while the valence electrons relax, without spin, and the atoms and the other core electrons are held. That cost less the 1s level's depth is set against its mean over eight O, or two atoms of that metal, drawn at random from the perfect cell, and the difference is added to the initial-state shift. A defect's cell is aligned with the perfect one on the levels of the half of the atoms that lie furthest from the defect. The atoms described are any hydroxyl's O, the nearest metal to any H on metal and, where electrons are trapped, the nearby metal or pair of metals whose spheres gain most s electrons in r²SCAN. Beside an H, those must also match the metals that hold the electrons in our DFT code. If that leaves no O or no metal, the most changed one is added, which is that within 4 Å whose 1s level the defect moves most, up or down. In, Ga and Zn count as bonded to O within 2.65, 2.35 and 2.5 Å, and to H within 2.45, 2.2 and 2.25, and H to O within 1.3.", "film's_making": "The film is modelled by 8 cubic, periodic and stoichiometric cells of 168 atoms, with no surface and no hydrogen of their own. A learned potential cooled each from a melt, at 3 K/ps from 1,900 to 700 K, at no pressure. r²SCAN relaxed the cells to zero pressure, though a cube keeps a shear stress of about 1 GPa, and aged them: it put a vacancy (neutral, and +2) or a proton at each O, or a hydride beside each metal atom, relaxed, undid that and relaxed again, and kept any form that was over 0.04 eV lower with no O–O or metal–metal bond. A wider search can still find lower ones. A sputtered or ALD film isn't made so, and its structure may differ.", "known_errors": "An initial-state shift can have the wrong sign beside a defect: in our first 450 or so defects, r²SCAN's hole added 0.4 to 1.0 eV at a hydroxyl, and took 0.3 to 1.0 eV from a metal with trapped electrons, 0.2 ± 0.1 from a hydride's metal and 0.1 ± 0.2 from an O beside a vacancy. Beside a charged defect that was alone, with no free carriers, the shifts would be roughly 0.2 eV higher for each positive charge and lower for each negative one, which can be 100% of them, and that isn't added. The few drawn atoms leave the zero of the shifts with a hole unsure by about 0.04 eV, or 8% of a shift of 0.5 eV. In five defects' cells, a cutoff of 600 eV or four k-points moved r²SCAN's shifts by at most 0.01 eV, or 2% of their mean size. Between gases, such shifts were within about 5% of those of PySCF with all electrons, though each metal had only two or three gases. No larger cell was tried, and no second code has repeated a film.", "lab_check": "Against hydroxyls' measured O 1s shifts in eight crystalline hydroxides and oxyhydroxides, r²SCAN's were 14% (0.16 eV) off on average, mostly too small, which passes our bar of 25%. LAK's and HSE06's were 12% off. In amorphous InGaZnO₄, ZnGa₂O₄ and ZnAl₂O₄, seven separations of O 1s from a metal's line, less the same in that metal's own oxide, were 92% (0.23 eV) off in r²SCAN, which misses that bar, though the sources themselves scatter by 0.1 to 0.3 eV. The shifts of metal–metal bonds in GaSe and InSe had the right sign and were 33% too small, but are too few for a test. No shift at a vacancy or a hydride was checked.", "series": "XPS shifts: oxygen vacancies in amorphous InGaZnO₄ (cooled at 3 K/ps)", "cell": {"name": "cell 3, site 111", "atoms_with_no_defect": "In24 Ga24 Zn24 O96", "side_Å": 12.85, "film's_density_g/cm³": 5.88}, "charge": "0", "metals_about_the_vacant_site_in_the_perfect_film": "InGaZn2", "atoms_within_4_Å_of_the_defect_or_described_below,_by_their_numbers_in_this_cell,_xyz_in_Å": "the vacant site: 0.00 0.00 0.00; Zn 63: 1.15 -0.54 0.67; Zn 55: -0.38 -1.15 -1.23; In 10: -1.28 -1.24 1.47; O 135: -1.19 0.56 -2.05; O 97: 2.62 0.41 -0.19; Ga 26: 0.08 2.03 -1.73; O 104: 1.69 -2.15 -0.45; O 76: -1.68 -2.33 -0.43; O 109: -2.73 0.81 0.86; Ga 35: -2.81 0.92 -1.06; O 162: -1.37 2.81 -0.77; Ga 33: 2.44 2.07 0.49; O 80: 1.26 2.92 -0.60; O 152: -0.61 -0.11 3.21; O 83: 2.03 -1.06 2.34; Zn 53: -0.02 1.64 2.88; O 106: 1.82 2.08 2.23; O 134: 0.06 -2.03 -2.94; O 75: 1.30 0.95 -3.19; O 123: 0.05 -2.89 2.47; Zn 48: 1.33 -3.42 1.02; O 131: -1.18 3.11 2.06; In 4: 3.67 -1.27 -0.79", "about_this_form": ["In r²SCAN this form's highest filled level lies 0.3 to 0.7 eV under the conduction edge. ", "The film doesn't go back once this defect is undone, so its changes include a lasting rearrangement."], "atoms": [{"line": "O 1s of atom 135", "is": "the most changed O within 4 Å", "neighbours_(and_how_many_O_each_metal_has)": "Ga at 1.93 Å (4 O), Ga at 1.98 Å (5 O), Zn at 2.06 Å (4 O), In at 2.33 Å (6 O)", "from_the_defect_Å": 2.44, "in_the_perfect_film": "Ga at 1.89 Å (5 O), Ga at 2.04 Å (5 O), Zn at 2.10 Å (4 O), In at 2.23 Å (6 O)", "moved_from_there_Å": 0.41, "initial-state_shift_in_r²SCAN_eV": 0.86, "of_which_the_change_from_the_perfect_film_eV": 0.73, "shift_with_the_hole_eV": {"r²SCAN": 0.53, "LAK": 0.54, "HSE06": 0.54}}, {"line": "In 3d of atom 10", "is": "a metal with a share of the trapped electrons", "neighbours": "O at 2.04, 2.18, 2.23, 2.34 and 2.59 Å; nearest metal Zn at 2.65 Å", "from_the_defect_Å": 2.31, "in_the_perfect_film": "O at 2.05, 2.09, 2.16, 2.30, 2.36 and 2.42 Å; nearest metal Zn at 3.00 Å", "moved_from_there_Å": 0.19, "s_electrons_gained_in_r²SCAN": 0.09, "initial-state_shift_in_r²SCAN_eV": -0.04, "of_which_the_change_from_the_perfect_film_eV": -0.01, "shift_with_the_hole_eV": {"r²SCAN": -0.58, "LAK": -0.6, "HSE06": -0.67}}, {"line": "Zn 2p of atom 63", "is": "a metal with a share of the trapped electrons", "neighbours": "O at 1.95, 1.95 and 2.04 Å; nearest metal Zn at 2.51 Å", "from_the_defect_Å": 1.44, "in_the_perfect_film": "O at 1.87, 1.92, 2.00 and 2.04 Å; nearest metal In at 2.84 Å", "moved_from_there_Å": 0.51, "s_electrons_gained_in_r²SCAN": 0.08, "initial-state_shift_in_r²SCAN_eV": 0.78, "of_which_the_change_from_the_perfect_film_eV": 0.65, "shift_with_the_hole_eV": {"r²SCAN": -0.24, "LAK": -0.34, "HSE06": -0.34}}], "other_atoms_within_4_Å": {"columns": "the atom (and its neighbours), its distance from the defect in Å, its initial-state shift in r²SCAN, and the change in that from the perfect film, in eV", "rows": ["Zn 55 (4 O) 1.72 0.52 0.54", "O 97 (InGaZn, was In2GaZn) 2.66 -0.22 -0.26", "Ga 26 (5 O) 2.67 0.58 0.35", "O 104 (In2Zn3, was In2Zn2) 2.77 -0.22 -0.10", "O 76 (InGaZn) 2.90 -0.51 -0.25", "O 109 (In2Ga2) 2.98 0.56 0.25", "Ga 35 (4 O, was 5 O) 3.14 0.30 0.27", "O 162 (In2Ga, was In2Ga2) 3.22 -0.43 -0.17", "Ga 33 (4 O) 3.24 -0.15 0.03", "O 80 (InGa2) 3.24 0.48 0.23", "O 152 (InGaZn) 3.27 -0.43 -0.14", "O 83 (InGaZn) 3.27 -0.60 -0.08", "Zn 53 (4 O) 3.31 0.40 0.20", "O 106 (InGa2Zn, was InGaZn) 3.55 0.45 0.18", "O 134 (InGaZn2) 3.57 0.41 0.03", "O 75 (InGa2Zn) 3.57 0.49 0.02", "O 123 (InGaZn2) 3.80 -0.01 0.02", "Zn 48 (4 O) 3.81 0.06 0.00", "O 131 (In2GaZn) 3.91 0.52 0.16", "In 4 (5 O) 3.97 -0.23 -0.17"]}, "initial-state_shifts_in_r²SCAN_of_the_cell's_95_O": {"mean_change_from_the_perfect_film_of_the_14_within_4_Å_eV": 0.04, "greatest_eV": {"here": 1.01, "at_the_same_sites_in_the_perfect_film": 1.07}, "number_over_+0.8_eV": {"here": 4, "at_the_same_sites_in_the_perfect_film": 1}}, "mean_seconds_for_one_hole_on_16_vCPUs,_with_the_last_two_starting_from_r²SCAN's_orbitals": {"the start in PBEsol": 253, "r²SCAN": 472, "LAK": 508, "HSE06": 3124}, "run_times": ["r²SCAN ground state, with core levels and field gradients, in VASP, 2 runs (167 to 168 atoms): 621 to 847 s each on 16 vCPUs (AMD EPYC, Intel Xeon).", "single points with a core hole in r²SCAN, then LAK, then HSE06, in VASP, 3 runs (167 atoms): 3,777 to 4,813 s each on 16 vCPUs (AMD EPYC, Intel Xeon).", "LAK ground state, with core levels and field gradients, in VASP (167 atoms): 714 s on 16 vCPUs (AMD EPYC).", "HSE06 ground state, with core levels and field gradients, in VASP (167 atoms): 3,766 s on 16 vCPUs (AMD EPYC)."]}